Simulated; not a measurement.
{"property": "hyperfine couplings of a paramagnetic defect, as ESR and ENDOR would see them", "host": "hafnon, HfSiO₄", "formula": "HfSiO4", "defect": "N on a site of O next to Si on a site of Hf", "symbol": "N_O–Si_Hf", "charge": -2, "spin_S": "1/2", "method": "Every coupling is calculated by DFT, and not measured, in the plane-wave PAW program VASP 6.6.1 (a patched build), with the tensors as in Szász, Hornos, Marsman and Gali (Phys. Rev. B 88, 075202). Each is under its method's name: the screened hybrid HSE06; DD-PBE0, an unscreened hybrid with a share of 1/ε∞ = 0.269 of exact exchange (with ε∞ from r²SCAN in our DFT code); the meta-GGA r²SCAN; or the GGA PBEsol. With less exact exchange a trapped carrier tends to spread further. The cell has 180 sites, on r²SCAN's lattice from our DFT code, with the Γ point alone, a cutoff of 400 eV and the PAW files Hf_sv, N, O and Si_GW. The starting structure and the spin came from an earlier search over sites, shapes and spins, in r²SCAN and HSE06 in our DFT code. HSE06 relaxed it at that spin, aiming at forces under 0.05 eV/Å. Each method was then made self-consistent at that one structure and spin, from HSE06's orbitals. The contact term includes VASP's perturbative term for the core's polarisation at N and O, which VASP finds with a GGA's potential in every method. It leaves out the frozen core's polarisation at Hf and Si. No quadrupole coupling is given for Hf, as the field gradient there depends too much on the PAW file or on spin–orbit coupling. The calculation is scalar-relativistic, with no spin–orbit coupling, and so has no g shift and no orbital term. It has no vibrations either. Nuclear spins, moments and abundances are from EasySpin's table, after Stone (IAEA INDC(NDS)-0658 and 0650).", "lab_check": "For nuclei other than transition-metal guests' own, the method passed its check against 73 measured couplings of 45 centres: HSE06's median error in a coupling's size was 7%, with 65 within 30%. DD-PBE0's was 7%, r²SCAN's 10% and PBEsol's 19%. HSE06's median error in 16 measured quadrupole couplings' sizes was 8%, and 58 of 71 centres had the point group of their source's model. Signs weren't checked, and many of the measured values were read from abstracts or from others' tables. Another 8 measured centres have no finished calculation.", "known_error": "In tests in HSE06 on a few centres, the largest coupling of the atom with the most spin changed by up to 7% in a cell twice as large (5 centres, in SiC, AlN, Si₃N₄ and HfO₂), by up to 3% with a higher cutoff and finer grids (9 centres), and by under 1% when relaxed further (10). In the first two of those tests, weaker couplings changed by up to 11% and 6%. All of those were at the Γ point. For five more centres in smaller cells of InGaZnO₄, In₂O₃ and ZnO, three of them at a mean-value point, the higher cutoff and finer grids changed none by over 4%. In narrower gaps the spin reaches further, and the errors are larger: for Se⁺ in Si, in PBEsol, 512 sites on a mesh changed the nearest Si's coupling by about 20%, and a weaker one by over a factor of two. Each PAW file was tested on a few small radicals or free ions, against all-electron X2C in PySCF in the same functional, with the coupling's operator by our own code. Each isotope below has VASP's error in a for the worst test with s-like spin, and for the worst with pure p or d spin, whose a comes from polarisation alone, where there was such a test. Those errors are percentages of the all-electron HSE06 value, and a positive one lies on the side away from zero. With p or d spin, much of r²SCAN's and PBEsol's difference from HSE06 in a is this error in the core's treatment, so b and the atoms' spins compare the functionals more fairly. The field gradients weren't tested in that way. Quadrupole couplings of B, Zn, Ga, Ge and In may be somewhat off. Searching 61 defects again, with three times the random moves, found a lower state at 7 of their 183 stable charges (4%).", "definitions": "Couplings are for H = S·A·I, with the state's whole spin S, and include the sign of the isotope's magnetic moment. The isotropic part a is the contact term. The axial part b is half of the dipolar principal value of largest size, so an axial tensor has a + 2b along its axis and a − b across it. At g = 2, 28.0 MHz splits a line by 1 mT. Vzz is the electric field gradient's principal value of largest size, and η is |Vxx − Vyy|/|Vzz|. In the methods other than HSE06, b and Vzz are from the principal values whose axes lie nearest to HSE06's. An atom's spin is the net spin, in electrons, of all the space that is nearer to it than to any other atom, so a vacancy's is shared among its neighbours. The parts by angular momentum are those within its PAW sphere, which misses much of a diffuse orbital and can take in some of a neighbour's. Places are in Å from the defect's middle. They and the axes are in the Cartesian frame of the primitive cell below. A small v is a vacancy.", "structure_in_HSE06": {"in_words": "One Si lies 0.66 Å from an 8-fold site of Hf, with 1 N at 1.68 Å and 2 O at 1.77 to 1.79 Å. One N lies on a 3-fold site of O, with 2 Si at 1.65 to 1.68 Å and 1 Hf at 2.15 Å. Those two atoms are 1.68 Å apart.", "atoms_as_element_x_y_z_spin": ["Si -0.10 0.79 0.28 0.62", "N 0.10 -0.79 -0.28 0.06", "Si 0.18 -1.95 -1.45 0.00", "O -1.82 1.16 0.46 0.05", "O 0.11 0.18 1.95 0.04", "Hf 0.20 -2.00 1.49 0.00", "O 0.22 -3.23 -0.41 0.01", "O 2.35 1.25 0.41 0.05", "O -1.09 1.29 -2.01 0.03", "O 0.18 2.69 2.17 0.02", "O -1.91 -2.04 1.15 0.00", "O 0.18 3.52 -0.33 0.05", "O -1.01 -2.00 -2.57 0.00", "Si 0.20 1.39 3.06 0.00", "O 1.41 -1.97 -2.55 0.00", "O 2.30 -2.00 1.13 0.00", "O 1.54 1.31 -2.10 0.02"]}, "spin_on_all_atoms_by_element": {"HSE06": {"Hf": 0.01, "N": 0.06, "O": 0.28, "Si": 0.64}, "DD-PBE0": {"Hf": 0.01, "N": 0.06, "O": 0.28, "Si": 0.64}, "r²SCAN": {"Hf": 0.01, "N": 0.06, "O": 0.28, "Si": 0.65}, "PBEsol": {"Hf": 0.02, "N": 0.07, "O": 0.3, "Si": 0.61}}, "isotopes": {"²⁹Si": {"I": "1/2", "γ/2π_MHz/T": -8.465, "natural_abundance_percent": 4.6832, "tests_on_radicals": {"with s-like spin": {"all_electron_a_in_HSE06_MHz": -416, "VASP's_error_percent": {"HSE06": 1, "r²SCAN": -5, "PBEsol": 2}}, "with pure p spin": {"all_electron_a_in_HSE06_MHz": -145, "VASP's_error_percent": {"HSE06": 3, "r²SCAN": -15, "PBEsol": 8}}, "VASP's_error_in_b_in_HSE06_percent": -1}}, "¹⁴N": {"I": "1", "γ/2π_MHz/T": 3.078, "Q_barn": 0.02044, "natural_abundance_percent": 99.632, "tests_on_radicals": {"with s-like spin": {"all_electron_a_in_HSE06_MHz": 127, "VASP's_error_percent": {"HSE06": 2, "r²SCAN": 13, "PBEsol": 5}}, "with pure p spin": {"all_electron_a_in_HSE06_MHz": 26.2, "VASP's_error_percent": {"HSE06": 6, "r²SCAN": 67, "PBEsol": 22}}, "VASP's_error_in_b_in_HSE06_percent": 3}}, "¹⁷O": {"I": "5/2", "γ/2π_MHz/T": -5.774, "Q_barn": -0.0256, "natural_abundance_percent": 0.038, "tests_on_radicals": {"with s-like spin": {"all_electron_a_in_HSE06_MHz": -275, "VASP's_error_percent": {"HSE06": 3, "r²SCAN": 15, "PBEsol": 6}}, "with pure p spin": {"all_electron_a_in_HSE06_MHz": -58.8, "VASP's_error_percent": {"HSE06": 5, "r²SCAN": 69, "PBEsol": 19}}, "VASP's_error_in_b_in_HSE06_percent": 2}}, "¹⁷⁷Hf": {"I": "7/2", "γ/2π_MHz/T": 1.728, "Q_barn": 3.37, "natural_abundance_percent": 18.6, "tests_on_radicals": {"with pure d spin": "none", "with s-like spin": {"all_electron_a_in_HSE06_MHz": 511, "VASP's_error_percent": {"HSE06": 10, "r²SCAN": 10, "PBEsol": 12}}, "VASP's_error_in_b_in_HSE06_percent": -7}}}, "about_the_shells": "No symmetry was imposed on the runs. The approximate point group has those of the crystal's operations that keep the nearby atoms within 0.07 Å (0.2 Å in a flexible network, if its bonds match), and the main spins and their couplings within 15%, in HSE06 or on a mesh if one was run. Spins and tensors are averaged over it, since the supercell and its k-point often have less symmetry than the defect. Where they split like nuclei by more than that, the group found is too low. A shell is the nuclei of one element that lie about as far from the defect's middle and whose principal values match within about 5% of the largest, by symmetry or by chance. Its values are their mean, and its place, neighbours and axis are those of one of them. Only the defect's own atoms, those with the most spin and the most strongly coupled are given, and none that lies nearly as close to the defect's image in the next cell. The values are for one frozen structure, whose spin can be gathered on fewer atoms than ESR finds. A real centre that hops or tunnels between like distortions shows their average, and one on another of the host's sites may differ.", "approximate_point_group": "C1", "shells": [{"nucleus": "²⁹Si", "count": 1, "role": "the defect's own and the one with the most spin in HSE06", "place_Å": "-0.10 0.79 0.28", "neighbours": "1 N at 1.68 Å and 2 O at 1.77 to 1.79 Å", "spin_on_each_atom": {"HSE06": 0.622, "DD-PBE0": 0.624, "r²SCAN": 0.627, "PBEsol": 0.585}, "spin_in_its_sphere_in_HSE06": {"s": 0.221, "p": 0.174, "d": 0.004}, "isotropic_a_MHz": {"HSE06": -2092, "DD-PBE0": -2104, "r²SCAN": -2089, "PBEsol": -1978}, "axial_b_MHz": {"HSE06": -59.3, "DD-PBE0": -59.6, "r²SCAN": -58.9, "PBEsol": -53.5}, "principal_values_in_HSE06_MHz": [-2210, -2034, -2031], "axis_of_b_in_HSE06": "0.41 0.88 -0.25"}, {"nucleus": "¹⁴N", "count": 1, "role": "the defect's own", "place_Å": "0.10 -0.79 -0.28", "from_the_nearest_atom_with_the_most_spin_Å": 1.68, "neighbours": "2 Si at 1.65 to 1.68 Å and 1 Hf at 2.15 Å", "spin_on_each_atom": {"HSE06": 0.065, "DD-PBE0": 0.064, "r²SCAN": 0.062, "PBEsol": 0.066}, "spin_in_its_sphere_in_HSE06": {"s": 0.008, "p": 0.043}, "isotropic_a_MHz": {"HSE06": 23.8, "DD-PBE0": 23.9, "r²SCAN": 24.3, "PBEsol": 22.3}, "core's_part_of_a_in_HSE06_MHz": -2.96, "axial_b_MHz": {"HSE06": 3.54, "DD-PBE0": 3.54, "r²SCAN": 3.46, "PBEsol": 3.47}, "principal_values_in_HSE06_MHz": [30.9, 20.4, 20.1], "axis_of_b_in_HSE06": "0.17 0.98 -0.14", "quadrupole_coupling_eQVzz/h_MHz": {"HSE06": -1.06, "DD-PBE0": -1.07, "r²SCAN": -0.98, "PBEsol": -0.9}, "η_in_HSE06": 0.99}, {"nucleus": "¹⁷O", "count": 1, "place_Å": "-1.82 1.16 0.46", "from_the_nearest_atom_with_the_most_spin_Å": 1.77, "neighbours": "2 Si at 1.64 to 1.77 Å and 1 Hf at 2.31 Å", "spin_on_each_atom": {"HSE06": 0.051, "DD-PBE0": 0.051, "r²SCAN": 0.05, "PBEsol": 0.052}, "spin_in_its_sphere_in_HSE06": {"s": 0.009, "p": 0.033}, "isotropic_a_MHz": {"HSE06": -84.6, "DD-PBE0": -84.7, "r²SCAN": -85.3, "PBEsol": -83.4}, "core's_part_of_a_in_HSE06_MHz": 4.44, "axial_b_MHz": {"HSE06": -7.39, "DD-PBE0": -7.42, "r²SCAN": -7.28, "PBEsol": -7.03}, "principal_values_in_HSE06_MHz": [-99.4, -77.2, -77.2], "axis_of_b_in_HSE06": "0.97 0.25 -0.05", "quadrupole_coupling_eQVzz/h_MHz": {"HSE06": -4.56, "DD-PBE0": -4.56, "r²SCAN": -4.4, "PBEsol": -4.26}, "η_in_HSE06": 0.83}, {"nucleus": "¹⁷O", "count": 1, "place_Å": "2.35 1.25 0.41", "from_the_nearest_atom_with_the_most_spin_Å": 2.5, "neighbours": "1 Si at 1.60 Å and 1 Hf at 2.11 Å", "spin_on_each_atom": {"HSE06": 0.051, "DD-PBE0": 0.051, "r²SCAN": 0.051, "PBEsol": 0.054}, "spin_in_its_sphere_in_HSE06": {"s": 0.008, "p": 0.026}, "isotropic_a_MHz": {"HSE06": -70.9, "DD-PBE0": -71.2, "r²SCAN": -75.8, "PBEsol": -68.9}, "core's_part_of_a_in_HSE06_MHz": 3.21, "axial_b_MHz": {"HSE06": -5.46, "DD-PBE0": -5.48, "r²SCAN": -5.55, "PBEsol": -5.54}, "principal_values_in_HSE06_MHz": [-81.8, -65.5, -65.4], "axis_of_b_in_HSE06": "1.00 -0.02 0.01", "quadrupole_coupling_eQVzz/h_MHz": {"HSE06": -2.46, "DD-PBE0": -2.48, "r²SCAN": -2.33, "PBEsol": -2.22}, "η_in_HSE06": 0.82}, {"nucleus": "¹⁷O", "count": 1, "place_Å": "0.18 3.52 -0.33", "from_the_nearest_atom_with_the_most_spin_Å": 2.81, "neighbours": "1 Si at 1.59 Å and 1 Hf at 2.07 Å", "spin_on_each_atom": {"HSE06": 0.047, "DD-PBE0": 0.047, "r²SCAN": 0.047, "PBEsol": 0.049}, "spin_in_its_sphere_in_HSE06": {"s": 0.006, "p": 0.018}, "isotropic_a_MHz": {"HSE06": -51.4, "DD-PBE0": -51.7, "r²SCAN": -56.1, "PBEsol": -50.3}, "core's_part_of_a_in_HSE06_MHz": 2.18, "axial_b_MHz": {"HSE06": -3.9, "DD-PBE0": -3.92, "r²SCAN": -4.09, "PBEsol": -4.06}, "principal_values_in_HSE06_MHz": [-59.2, -47.5, -47.4], "axis_of_b_in_HSE06": "0.03 1.00 -0.06", "quadrupole_coupling_eQVzz/h_MHz": {"HSE06": -2.76, "DD-PBE0": -2.77, "r²SCAN": -2.63, "PBEsol": -2.5}, "η_in_HSE06": 0.13}, {"nucleus": "¹⁷O", "count": 1, "place_Å": "0.11 0.18 1.95", "from_the_nearest_atom_with_the_most_spin_Å": 1.79, "neighbours": "2 Si at 1.65 to 1.79 Å and 1 Hf at 2.22 Å", "spin_on_each_atom": {"HSE06": 0.036, "DD-PBE0": 0.036, "r²SCAN": 0.034, "PBEsol": 0.036}, "spin_in_its_sphere_in_HSE06": {"s": 0.002, "p": 0.027}, "isotropic_a_MHz": {"HSE06": -19.6, "DD-PBE0": -19.7, "r²SCAN": -20.6, "PBEsol": -17.5}, "core's_part_of_a_in_HSE06_MHz": 4.65, "axial_b_MHz": {"HSE06": -6.41, "DD-PBE0": -6.42, "r²SCAN": -6.25, "PBEsol": -6.09}, "principal_values_in_HSE06_MHz": [-32.4, -13.3, -13.0], "axis_of_b_in_HSE06": "-0.13 -0.66 0.74", "quadrupole_coupling_eQVzz/h_MHz": {"HSE06": 4.0, "DD-PBE0": 3.99, "r²SCAN": 3.77, "PBEsol": 3.71}, "η_in_HSE06": 0.6}, {"nucleus": "¹⁷O", "count": 1, "place_Å": "-1.09 1.29 -2.01", "from_the_nearest_atom_with_the_most_spin_Å": 2.55, "neighbours": "1 Si at 1.60 Å and 1 Hf at 2.01 Å", "spin_on_each_atom": {"HSE06": 0.027, "DD-PBE0": 0.027, "r²SCAN": 0.026, "PBEsol": 0.029}, "spin_in_its_sphere_in_HSE06": {"s": 0.002, "p": 0.014}, "isotropic_a_MHz": {"HSE06": -15.1, "DD-PBE0": -15.2, "r²SCAN": -17.1, "PBEsol": -13.7}, "core's_part_of_a_in_HSE06_MHz": 2.27, "axial_b_MHz": {"HSE06": -3.39, "DD-PBE0": -3.41, "r²SCAN": -3.41, "PBEsol": -3.34}, "principal_values_in_HSE06_MHz": [-21.9, -11.8, -11.7], "axis_of_b_in_HSE06": "0.53 0.06 0.84", "quadrupole_coupling_eQVzz/h_MHz": {"HSE06": -3.53, "DD-PBE0": -3.54, "r²SCAN": -3.31, "PBEsol": -3.15}, "η_in_HSE06": 0.21}, {"nucleus": "¹⁷⁷Hf", "count": 1, "place_Å": "0.20 -2.00 1.49", "from_the_nearest_atom_with_the_most_spin_Å": 3.05, "neighbours": "7 O at 2.12 to 2.29 Å and 1 N at 2.15 Å", "spin_on_each_atom": {"HSE06": 0.003, "DD-PBE0": 0.003, "r²SCAN": 0.003, "PBEsol": 0.005}, "spin_in_its_sphere_in_HSE06": {"d": 0.002}, "isotropic_a_MHz": {"HSE06": 7.93, "DD-PBE0": 7.81, "r²SCAN": 7.69, "PBEsol": 10.4}, "axial_b_MHz": {"HSE06": -0.24, "DD-PBE0": -0.24, "r²SCAN": -0.24, "PBEsol": -0.26}, "principal_values_in_HSE06_MHz": [8.35, 7.99, 7.44], "axis_of_b_in_HSE06": "-0.22 0.64 0.73"}], "agreement_between_methods": {"about": "Each is against HSE06. The overlap is 1 − Σ|s − s′|/Σ(|s| + |s′|) over all atoms, and is 1 where their spins are the same. The counts and the mean are over the shells above that have a principal value of 5 MHz or more in HSE06, and the mean is of the changes' sizes, in the principal value whose axis lies nearest to that of HSE06's largest. DD-PBE0 has nearly HSE06's share of exact exchange in this host, so their agreement is little test.", "DD-PBE0": {"overlap_of_the_atoms'_spins": 1.0, "shells_with_the_same_sign_of_a": "8 of 8", "same_strongest_shell": true, "mean_change_in_the_largest_principal_value_percent": 1}, "r²SCAN": {"overlap_of_the_atoms'_spins": 0.99, "shells_with_the_same_sign_of_a": "8 of 8", "same_strongest_shell": true, "mean_change_in_the_largest_principal_value_percent": 4}, "PBEsol": {"overlap_of_the_atoms'_spins": 0.96, "shells_with_the_same_sign_of_a": "8 of 8", "same_strongest_shell": true, "mean_change_in_the_largest_principal_value_percent": 8}}, "host_crystal": {"space_group": "I4_1/amd", "primitive_cell_Å": ["3.2906 3.2906 2.9854", "-3.2906 -3.2906 2.9854", "3.2906 -3.2906 -2.9854"], "supercell_matrix": [[3, 1, 1], [-1, 0, 2], [-2, -3, -2]], "nearest_image_Å": 13.7}, "run_times": ["a rough start in PBEsol or PBEsol+U, an HSE06 relaxation, and the couplings in HSE06 and then in the three other methods, in VASP (180 atoms): 10,387 s on 16 vCPUs (AMD EPYC)."]}